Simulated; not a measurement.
{"formula": "KZnPd2F8", "space_group": "P-1", "property": "effective masses", "method": {"name": "r²SCAN without spin–orbit coupling or phonons, as the bare bands' conductivity masses, averaged over each edge's carriers at 300 K", "program": "The DFT code and BoltzTraP2 26.3.1"}, "notes": ["A carrier's mass is the harmonic mean over directions.", "The distance to the next band is the least at one k-point, among the states within 0.1 eV of the edge.", "A density-of-states mass is that of one band with both spins which would hold as many carriers.", "The moments are held in their order, which a real crystal may have lost at 300 K. Another order, even of nearly the same energy, can halve or double a heavy mass.", "Coordinates of k are in the reciprocal axes of the conventional cell.", "The remaining notes are on the crystal's structure and ground state.", "r²SCAN can choose the wrong magnetic order, or give one to a crystal that really has none."], "caution": "Some of these results are doubtful; see the notes after them.", "values": {"electron_mass_mₑ": 5.1, "electron_masses_by_direction_mₑ": {"at 4° from c": 2.6, "at 19° from the normal to the bc plane": 9.2, "at 21° from b": 10}, "electron_density_of_states_mass_mₑ": 3.4, "effective_density_of_conduction_states_at_300_K_per_cm3": 1.5e+20, "conduction_bottom_at": "zone-boundary point k = (0.5, 0.5, 0)", "distance_to_the_next_conduction_band_of_its_spin_eV": 1.54, "distance_to_the_conduction_bottom_of_the_other_spin_eV": 1.35, "hole_mass_mₑ": 4.5, "hole_masses_by_direction_mₑ": {"at 5° from c": 1.9, "at 5° from a": 8.3, "normal to the ac plane": 33}, "hole_density_of_states_mass_mₑ": 5.5, "effective_density_of_valence_states_at_300_K_per_cm3": 3.3e+20, "valence_top_at": "near k = (−0.06, 0.29, 0.05)", "distance_to_the_next_valence_band_of_its_spin_eV": 0.43, "distance_to_the_valence_top_of_the_other_spin_eV": 0.52}, "structure": {"cell": {"a": 4.87, "b": 4.917, "c": 7.39, "alpha": 86.36, "beta": 89.61, "gamma": 84.4}, "sites": [["K", "1a", 0, 0, 0], ["Zn", "1b", 0, 0, 0.5], ["Pd", "2i", 0.4727, 0.4814, 0.2907], ["F", "2i", 0.1473, 0.748, 0.3088], ["F", "2i", 0.1889, 0.7738, 0.7099], ["F", "2i", 0.3184, 0.236, 0.4791], ["F", "2i", 0.3965, 0.2911, 0.9058]], "relaxed_in": "r²SCAN", "starting_structure": "a calculated one from the Alexandria database"}, "ground_state": {"method": "r²SCAN", "program": "dft", "energy_above_hull_meV_per_atom": 92, "magnetic_order": "ferromagnetic", "kind_of_order_is_decided_in_this_method": false}, "notes_on_the_results": {"notes": ["HSE06 puts the valence top at zone-boundary point k = (0, 0.5, 0), so the holes' masses may differ from these.", "The gap of these bands, 0.14 eV, is well under HSE06's, 0.58, so their edges may be other states than the real ones, or have other shapes.", "The remaining notes are on the crystal's structure and ground state.", "The magnetic order is undecided, since the lowest states are too close to rank with confidence.", "The gap depends on the order: in r²SCAN and on the same k-points, another state, with opposed spins and no net moment, has a gap that is 0.05 eV wider.", "Without a U, the gap in r²SCAN of a compound with moments on an open d shell can be several times too narrow."], "on_the_method": {"known_error": "We have no test on magnets or on bands as narrow as its electrons' and holes', whose masses depend strongly on the functional, and whose real carriers often hop as small polarons."}}, "run_times": {"this_property": ["r²SCAN single point with band energies, 5 runs (12 atoms, 240 k-points, spin-polarised): from 21 s (bands at 169 k-points) to 44 s (bands at 320 k-points) on 16 vCPUs (Intel Xeon), summing to 2.8 min.", "BoltzTraP2, band interpolation and Boltzmann transport (12 atoms, 3 bands, 413 irreducible k-points): 5 s on 4 vCPUs (AMD EPYC).", "Together these used 44 vCPU-minutes."]}}